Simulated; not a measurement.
{"molecule": "SbCl3(SMe2)", "what": "The cross section and rate for the ionisation of trichloro(dimethyl sulfide)antimony by electrons, with its polarisability, in the gas", "formula": "C2H6Cl3SSb", "ligands": {"SMe2": "dimethyl sulfide"}, "about": "Each species is calculated as one molecule in vacuum, in its lowest form found. Molecules are chosen to fill series, and some have never been made.", "series": ["The ions of MCl3(SMe2), in the gas", "The ions of SbCl3L (L neutral), in the gas"], "method": {"structure": "The lowest form found of the neutral, a singlet, from starts that the learned potential OrbMol-v2 proposed. It was relaxed in ωB97X-D3(BJ), in PySCF.", "cross_section": "The binary-encounter-Bethe (BEB) model of Kim and Rudd (Phys. Rev. A 50, 3954), a formula with no fitted constant, on the binding and kinetic energies of Hartree–Fock orbitals from PySCF 2.15.1. Those are in def2-TZVP. The level with the largest share (91%) of the orbital that ωB97X-D3(BJ)'s ion lacks is moved to ωB97M-V's vertical ionisation energy, as is any that lies above that, and the others keep Hartree–Fock's energies, which are often too deep. The rates depend strongly on those levels, so they're rougher than the peak. It's the total over all the ions that a collision gives, but leaves out excitation followed by autoionisation. Orbitals of like energies are listed together. Atoms beyond Ne have that basis uncontracted, and SBKJC core potentials, after Huo and Kim (Chem. Phys. Lett. 319, 576). Ionisation from those cores is left out.", "on_G₀W₀'s_levels": "The same sum, on ωB97X-D3(BJ)'s orbitals in that basis, with their binding energies from PySCF's G₀W₀ (density-fitted, by analytic continuation), and with no level moved. Each estimates a band of the photoelectron spectrum, without spin–orbit coupling, though beyond about 20 eV a real band often breaks up into satellites. Levels that DFT puts deeper than 40 eV only keep DFT's energies, and are marked so. A level's make-up is Löwdin's, in the free atoms' orbitals.", "dipole_and_polarisability": "ωB97M-V without its VV10 term, in PySCF, with all electrons in x2c-TZVPPall and diffuse functions. The polarisability is the electronic part alone, from the dipole in small static fields."}, "checks_against_measurements": ["On 13 measured peak cross sections of main-group molecules (etchants, CO2 and halides of Si, Ga, Ge and Sn), BEB on Hartree–Fock's levels is off by a mean of 1.54 Å² (20.6%), and it misses the limits that were set beforehand (20% in values, 50% in their differences, and 85% of those with the right sign). Its mean signed error is -9.8%, and its largest is 3.71 Å². Its differences between related molecules are 38% off, and 10 of the 11 that are clearly not zero have the right sign. On those 13, BEB on G₀W₀'s levels is off by 22.7%, and misses the limits too. On 7 more (alcohols, oxides of nitrogen and C2H2), which are too few to judge, the two are off by 12.5% and 20.6%, or 16.1% and 19.5% with a rough value for SiMe4.", "The rates, and the cross sections away from the peak, aren't checked.", "On 240 measured photoelectron bands up to 20 eV, of 50 small closed-shell molecules with no metal (matched in order), G₀W₀ is off by a mean of 0.24 eV (1.6%) and at most 1.0 eV, which passes the limit of 3% that was set beforehand. On 58 measured first bands of closed shells, many with heavy atoms, G₀W₀ is off by a mean of 0.15 eV (1.3%) and at most 0.5 eV, which passes the limit of 3% that was set beforehand. Radicals' aren't checked.", "On 16 measured polarisabilities (of hydrides, halides, three metallocenes and OsO4), ωB97M-V is off by a mean of 0.31 Å³ (3.6%), which passes the limit of 6% that was set beforehand, as do its trends. It had no case like this one, so this counts as unchecked."], "vertical_ionisation_energy_eV": {"ωB97M-V": 9.0, "PBE0-D3(BJ)": 8.78, "r²SCAN-D4": 8.63, "B2GP-PLYP-D3(BJ)": 8.94, "CCSD(T)": 9.04}, "Hartree–Fock_orbitals_[binding_eV,kinetic_eV,electrons]": [[9.6, 21.1, 2, "moved to the ionisation energy"], [11.0, 20.9, 2], [11.9, 24.2, 4], [12.4, 24.1, 2], [12.6, 24.2, 2], [12.9, 22.7, 4], [13.9, 19.2, 2], [14.3, 28.5, 2], [14.5, 20.6, 4], [16.0, 26.8, 2], [16.4, 25.9, 2], [17.1, 23.2, 4], [19.7, 13.8, 2], [22.7, 24.6, 2], [26.5, 34.0, 2], [29.0, 14.6, 4], [29.8, 20.7, 2], [30.3, 13.6, 2], [306.8, 435.9, 4]], "BEB_cross_section_Å²": {"10 eV": 0.217, "12 eV": 0.802, "15 eV": 3.33, "20 eV": 8.71, "30 eV": 16.0, "50 eV": 21.7, "70 eV": 22.5, "100 eV": 21.5, "200 eV": 16.4, "500 eV": 9.37, "1000 eV": 5.6}, "its_peak": {"eV": 68, "Å²": 22.5}, "BEB_rate_coefficient_for_Maxwellian_electrons_m³_per_s": {"kT = 2 eV": {"value": 5.7e-16, "with_the_methods'_highest_and_lowest_ionisation_energies": [5.6e-16, 6.5e-16]}, "kT = 3 eV": {"value": 4.7e-15, "with_the_methods'_highest_and_lowest_ionisation_energies": [4.6e-15, 5e-15]}, "kT = 5 eV": {"value": 3.1e-14, "with_the_methods'_highest_and_lowest_ionisation_energies": [3.1e-14, 3.2e-14]}, "kT = 10 eV": {"value": 1.6e-13, "with_the_methods'_highest_and_lowest_ionisation_energies": [1.6e-13, 1.6e-13]}}, "on_G₀W₀'s_levels": {"G₀W₀_levels_[binding_eV,kinetic_eV,electrons,make-up]": [[9.2, 22.0, 2, "55% S 3p"], [10.5, 21.7, 2, "49% Cl 3p, 24% S 3p"], [11.0, 24.4, 4, "98% Cl 3p"], [11.5, 24.3, 2, "99% Cl 3p"], [11.9, 23.4, 6, "73% Cl 3p"], [12.9, 19.1, 2, "61% Cl 3p"], [13.5, 29.2, 2, "52% C 2p, 20% H 1s"], [13.6, 20.5, 4, "68% Cl 3p"], [14.9, 27.1, 2, "59% C 2p, 35% H 1s"], [15.3, 26.2, 2, "54% C 2p, 25% H 1s"], [15.9, 23.2, 4, "54% C 2p, 28% H 1s"], [17.9, 14.2, 2, "47% Sb 5s, 30% Cl 3p"], [20.2, 25.6, 2, "29% S 3s, 23% H 1s"], [23.4, 34.9, 2, "53% C 2s, 35% H 1s"], [24.4, 14.7, 4, "90% Cl 3s"], [25.5, 19.4, 2, "25% Cl 3s, 25% S 3s"], [25.7, 14.4, 2, "51% Cl 3s"], [280.7, 435.5, 4, "99% C 1s", "DFT's"]], "BEB_cross_section_Å²": {"10 eV": 0.163, "12 eV": 1.11, "15 eV": 4.55, "20 eV": 10.8, "30 eV": 19.0, "50 eV": 24.8, "70 eV": 25.4, "100 eV": 24.0, "200 eV": 18.2, "500 eV": 10.3, "1000 eV": 6.12}, "its_peak": {"eV": 65, "Å²": 25.5}, "BEB_rate_coefficient_for_Maxwellian_electrons_m³_per_s": {"kT = 2 eV": 7.2e-16, "kT = 3 eV": 5.9e-15, "kT = 5 eV": 3.8e-14, "kT = 10 eV": 1.9e-13}, "agreement": "Its first level, at 9.19 eV, is 2% above ωB97M-V's vertical ionisation energy. Its peak is 13% above that on Hartree–Fock's levels, and its rate at kT = 3 eV is 28% above theirs."}, "in_ωB97M-V": {"dipole_moment_D": 5.03, "mean_polarisability_Å³": 20.4}, "atoms_in_ωB97X-D3(BJ)_Å": "Sb 0.000 0.000 0.000; Cl -2.114 -1.020 0.260; Cl 0.951 -1.189 1.767; Cl -0.619 1.915 1.194; C 2.398 2.890 -0.579; S 2.723 1.291 0.168; C 2.912 1.767 1.886; H 1.511 3.355 -0.125; H 3.270 3.550 -0.469; H 2.214 2.723 -1.651; H 3.771 2.443 1.998; H 3.093 0.846 2.456; H 1.993 2.244 2.254", "run_times": ["ωB97X-D3(BJ) relaxations of a neutral species, with its vibrations, and its single points in four functionals and with spin–orbit coupling, and its ions at that structure, its Hartree–Fock orbitals and its dipole in small fields, in PySCF (13 atoms): 722 s on 8 vCPUs (AMD EPYC).", "ωB97X-D3(BJ) single points of a neutral and its cation, with the neutral's Hartree–Fock orbitals and G0W0 levels, in PySCF (13 atoms): 189 s on 8 vCPUs (Intel Xeon)."]}